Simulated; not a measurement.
{"material": "ZnO/Mg₀.₀₆₂₅Cd₀.₁₂₅Zn₀.₈₁₂₅O on ZnO(10−10)", "family": "junctions of wurtzite nitrides and oxides", "design": {"substrate": "ZnO", "face": "10-10", "first": "ZnO", "second": "Mg0.0625Cd0.125Zn0.8125O"}, "junction": "ZnO/Mg₀.₀₆₂₅Cd₀.₁₂₅Zn₀.₈₁₂₅O on ZnO(10−10)", "substrate": "ZnO", "face": "10-10", "method": "VASP. Each layer is strained to the substrate's lattice and relaxed in r²SCAN+rVV10. Its band edges are HSE06's, plus the shift that spin–orbit coupling gives the valence edge in r²SCAN. A superlattice of the two, relaxed in r²SCAN, lines them up. An alloy's conduction edge is the centre of its lowest unfolded valley.", "check_against_measurements": {"summary": "Against ten measured wurtzite junctions, all with GaN or ZnO as one side, changes in the barrier for holes were worse than predicting none. That comes from ScAlN on GaN, which missed a second-hand value (Jin et al., 2020, as quoted by Lonergan et al., 2026) by 0.79 eV. Our DFT code gives the same barrier within 0.01, and the cause is unchecked. Scandium was left out of these rules after that was seen. The other nine missed by 0.07 on average, where their measured barriers average only 0.11 and none is over 0.25, so they miss the bar too. Of four barriers for electrons, two came out at about half the measured value, and one at over twice it. Larger barriers are unchecked, and the gaps weren't scored.", "properties": {"barrier for electrons": {"bar": "missed, with only four measured junctions against the six needed, which were 0.18 eV off on barriers that average 0.33", "least_change_taken_as_resolved": "0.35 eV"}, "barrier for holes": {"bar": "missed, with an error in a change of 0.25 eV, or 0.09 without one junction with scandium, where predicting no change has 0.17 and the bar is half of that", "least_change_taken_as_resolved": "0.35 eV"}}, "failed": {"barrier for holes, counting one junction with scandium, which was then left out of the family": "an error in a change of 0.25 eV, against a bar of 0.09 and 0.17 for predicting no change"}}, "limits": "The atoms are at rest and the interfaces abrupt. Each layer is taken as coherent and uniform, whether or not it could be grown so. This method's gaps are mostly too small, by up to about 0.3 eV in cubic III–V compounds, 0.5 in cubic II–VI ones and 0.9 in ZnO, so it can close a narrow gap that is really open. An alloy's small cell can split its top valence bands without any strain, which lifts its valence edge. The small cell also mixes the valleys, so the conduction edge can lie 0.3 eV above the cell's lowest level, and is then uncertain by about 0.1.", "definition": "A barrier is the step in energy that a carrier meets in passing from the first layer into the second, as the mean of the superlattice's two interfaces. For electrons it is the second layer's conduction edge less the first's, and for holes the first layer's valence edge less the second's.", "barriers_eV": {"HSE06": {"electrons": -0.193, "holes": -0.042}, "HSE06 with spin–orbit coupling": {"electrons": -0.193, "holes": -0.029}}, "alignment_as_calculated": "of type I, with both carriers in the second layer, though its smaller barrier is near enough to zero for the method's error to change the type", "first_layer": {"material": "ZnO", "cell": "four atoms", "unstrained_a_by_Vegards_law_A": 3.228, "mean_strain_in_plane_percent": 0.0, "strain_along_growth_axis_percent": 0.02, "mean_tensile_stress_in_plane_GPa": 0.0, "mean_bond_lengths_A": {"Zn–O": 1.97}, "band_gap_eV": {"HSE06": 2.49, "HSE06 with spin–orbit coupling": 2.471}, "HSE06_valleys_above_conduction_edge_eV": {"Γ": [-0.0], "U": [4.82, 4.82, 4.82], "M": [5.34, 5.34, 5.34], "K": [6.86]}, "r2SCAN_splitting_of_top_two_valence_bands_eV": 0.036, "structure_before_relaxing": {"cell_A": [[5.214, 0.0, 0.0], [0.0, 3.228, 0.0], [0.0, -1.614, 2.796]], "symbols": ["Zn", "O", "Zn", "O"], "positions_A": [[1.304, 0.0, 1.864], [3.259, 0.0, 1.864], [3.91, 1.614, 0.932], [0.652, 1.614, 0.932]]}, "structure_after_relaxing": {"cell_A": [[5.214, 0.0, 0.0], [0.0, 3.228, 0.0], [0.0, -1.614, 2.796]], "symbols": ["Zn", "O", "Zn", "O"], "positions_A": [[1.293, 0.0, 1.864], [3.269, -0.0, 1.864], [3.9, 1.614, 0.932], [0.662, 1.614, 0.932]]}}, "second_layer": {"material": "Mg0.0625Cd0.125Zn0.8125O", "cell": "one special quasirandom structure of 32 atoms", "unstrained_a_by_Vegards_law_A": 3.275, "mean_strain_in_plane_percent": -1.44, "strain_along_growth_axis_percent": 1.7, "mean_tensile_stress_in_plane_GPa": -2.1, "mean_bond_lengths_A": {"Cd–O": 2.154, "Mg–O": 1.962, "Zn–O": 1.972}, "band_gap_eV": {"HSE06": 2.255, "HSE06 with spin–orbit coupling": 2.249}, "HSE06_valleys_above_conduction_edge_eV": {"Γ": [0.0], "U": [4.72, 4.75, 4.72], "M": [5.09, 5.19, 5.04], "K": [6.65]}, "r2SCAN_splitting_of_top_two_valence_bands_by_strain_and_the_cells_low_symmetry_eV": 0.081, "structure_before_relaxing": {"cell_A": [[10.428, 0.0, 0.0], [0.0, 6.456, 0.0], [0.0, -3.228, 5.722]], "symbols": ["Cd", "O", "Zn", "O", "Zn", "O", "Cd", "O", "Zn", "O", "Zn", "O", "Zn", "O", "Zn", "O", "Zn", "O", "Zn", "O", "Zn", "O", "Zn", "O", "Zn", "O", "Zn", "O", "Mg", "O", "Zn", "O"], "positions_A": [[1.304, 0.0, 1.907], [3.259, 0.0, 1.907], [3.91, 1.614, 0.954], [0.652, 1.614, 0.954], [1.304, -1.614, 4.768], [3.259, -1.614, 4.768], [3.91, 0.0, 3.815], [0.652, 0.0, 3.815], [1.304, 3.228, 1.907], [3.259, 3.228, 1.907], [3.91, 4.842, 0.954], [0.652, 4.842, 0.954], [1.304, 1.614, 4.768], [3.259, 1.614, 4.768], [3.91, 3.228, 3.815], [0.652, 3.228, 3.815], [6.518, 0.0, 1.907], [8.473, 0.0, 1.907], [9.124, 1.614, 0.954], [5.866, 1.614, 0.954], [6.518, -1.614, 4.768], [8.473, -1.614, 4.768], [9.124, 0.0, 3.815], [5.866, 0.0, 3.815], [6.518, 3.228, 1.907], [8.473, 3.228, 1.907], [9.124, 4.842, 0.954], [5.866, 4.842, 0.954], [6.518, 1.614, 4.768], [8.473, 1.614, 4.768], [9.124, 3.228, 3.815], [5.866, 3.228, 3.815]]}, "structure_after_relaxing": {"cell_A": [[10.428, 0.0, 0.0], [0.0, 6.456, 0.0], [0.0, -3.228, 5.769]], "symbols": ["Cd", "O", "Zn", "O", "Zn", "O", "Cd", "O", "Zn", "O", "Zn", "O", "Zn", "O", "Zn", "O", "Zn", "O", "Zn", "O", "Zn", "O", "Zn", "O", "Zn", "O", "Zn", "O", "Mg", "O", "Zn", "O"], "positions_A": [[1.258, -0.002, 1.943], [3.428, 0.001, 1.807], [3.949, 1.646, 0.935], [0.572, 1.74, 0.89], [1.218, -1.641, 4.834], [3.185, -1.734, 4.913], [3.949, -0.014, 3.876], [0.591, -0.001, 3.982], [1.298, 3.221, 1.925], [3.296, 3.227, 1.946], [3.948, 4.81, 0.94], [0.579, 4.709, 0.891], [1.233, 1.631, 4.838], [3.202, 1.724, 4.907], [3.867, 3.232, 3.846], [0.67, 3.221, 3.8], [6.541, -0.005, 1.889], [8.534, 0.001, 1.933], [9.048, 1.644, 0.949], [5.93, 1.626, 0.92], [6.541, -1.64, 4.799], [8.506, -1.639, 4.819], [9.044, 0.011, 3.86], [6.129, 0.015, 3.816], [6.47, 3.239, 1.951], [8.441, 3.231, 1.963], [9.057, 4.815, 0.946], [5.93, 4.834, 0.91], [6.543, 1.647, 4.804], [8.491, 1.65, 4.824], [9.121, 3.226, 3.817], [5.854, 3.224, 3.833]]}}, "superlattice_before_relaxing": {"cell_A": [[10.428, 0.0, 0.0], [0.0, 6.456, 0.0], [0.0, 0.0, 22.722]], "symbols": ["Zn", "O", "Zn", "O", "Zn", "O", "Zn", "O", "Zn", "O", "Zn", "O", "Zn", "O", "Zn", "O", "Zn", "O", "Zn", "O", "Zn", "O", "Zn", "O", "Zn", "O", "Zn", "O", "Zn", "O", "Zn", "O", "Zn", "O", "Zn", "O", "Zn", "O", "Zn", "O", "Zn", "O", "Zn", "O", "Zn", "O", "Zn", "O", "Zn", "O", "Zn", "O", "Zn", "O", "Zn", "O", "Zn", "O", "Zn", "O", "Zn", "O", "Zn", "O", "Cd", "O", "Zn", "O", "Zn", "O", "Cd", "O", "Zn", "O", "Zn", "O", "Zn", "O", "Zn", "O", "Zn", "O", "Zn", "O", "Zn", "O", "Zn", "O", "Zn", "O", "Zn", "O", "Mg", "O", "Zn", "O", "Cd", "O", "Zn", "O", "Zn", "O", "Cd", "O", "Zn", "O", "Zn", "O", "Zn", "O", "Zn", "O", "Zn", "O", "Zn", "O", "Zn", "O", "Zn", "O", "Zn", "O", "Zn", "O", "Mg", "O", "Zn", "O"], "positions_A": [[1.293, 0.0, 1.864], [3.269, -0.0, 1.864], [3.9, 1.614, 0.932], [0.662, 1.614, 0.932], [1.293, 4.842, 4.66], [3.269, 4.842, 4.66], [3.9, 6.456, 3.728], [0.662, 0.0, 3.728], [1.293, 3.228, 7.456], [3.269, 3.228, 7.456], [3.9, 4.842, 6.524], [0.662, 4.842, 6.524], [1.293, 1.614, 10.252], [3.269, 1.614, 10.252], [3.9, 3.228, 9.32], [0.662, 3.228, 9.32], [1.293, 3.228, 1.864], [3.269, 3.228, 1.864], [3.9, 4.842, 0.932], [0.662, 4.842, 0.932], [1.293, 1.614, 4.66], [3.269, 1.614, 4.66], [3.9, 3.228, 3.728], [0.662, 3.228, 3.728], [1.293, 0.0, 7.456], [3.269, -0.0, 7.456], [3.9, 1.614, 6.524], [0.662, 1.614, 6.524], [1.293, 4.842, 10.252], [3.269, 4.842, 10.252], [3.9, 6.456, 9.32], [0.662, -0.0, 9.32], [6.507, 0.0, 1.864], [8.483, -0.0, 1.864], [9.114, 1.614, 0.932], [5.876, 1.614, 0.932], [6.507, 4.842, 4.66], [8.483, 4.842, 4.66], [9.114, 6.456, 3.728], [5.876, 0.0, 3.728], [6.507, 3.228, 7.456], [8.483, 3.228, 7.456], [9.114, 4.842, 6.524], [5.876, 4.842, 6.524], [6.507, 1.614, 10.252], [8.483, 1.614, 10.252], [9.114, 3.228, 9.32], [5.876, 3.228, 9.32], [6.507, 3.228, 1.864], [8.483, 3.228, 1.864], [9.114, 4.842, 0.932], [5.876, 4.842, 0.932], [6.507, 1.614, 4.66], [8.483, 1.614, 4.66], [9.114, 3.228, 3.728], [5.876, 3.228, 3.728], [6.507, 0.0, 7.456], [8.483, -0.0, 7.456], [9.114, 1.614, 6.524], [5.876, 1.614, 6.524], [6.507, 4.842, 10.252], [8.483, 4.842, 10.252], [9.114, 6.456, 9.32], [5.876, -0.0, 9.32], [1.258, 6.454, 13.127], [3.428, 0.001, 12.99], [3.949, 1.646, 12.119], [0.572, 1.74, 12.074], [1.218, 4.815, 16.018], [3.185, 4.722, 16.097], [3.949, 6.442, 15.06], [0.591, 6.455, 15.165], [1.298, 3.221, 13.109], [3.296, 3.227, 13.13], [3.948, 4.81, 12.124], [0.579, 4.709, 12.075], [1.233, 1.631, 16.022], [3.202, 1.724, 16.091], [3.867, 3.232, 15.03], [0.67, 3.221, 14.984], [6.541, 6.451, 13.073], [8.534, 0.001, 13.117], [9.048, 1.644, 12.133], [5.93, 1.626, 12.104], [6.541, 4.816, 15.982], [8.506, 4.817, 16.003], [9.044, 0.011, 15.044], [6.129, 0.015, 15.0], [6.47, 3.239, 13.135], [8.441, 3.231, 13.147], [9.057, 4.815, 12.13], [5.93, 4.834, 12.094], [6.543, 1.647, 15.988], [8.491, 1.65, 16.008], [9.121, 3.226, 15.001], [5.854, 3.224, 15.017], [1.258, 3.226, 18.896], [3.428, 3.229, 18.759], [3.949, 4.874, 17.888], [0.572, 4.968, 17.843], [1.218, 1.587, 21.787], [3.185, 1.494, 21.866], [3.949, 3.214, 20.829], [0.591, 3.227, 20.934], [1.298, 6.449, 18.878], [3.296, 6.455, 18.899], [3.948, 1.582, 17.893], [0.579, 1.481, 17.844], [1.233, 4.859, 21.791], [3.202, 4.952, 21.86], [3.867, 0.004, 20.799], [0.67, 6.449, 20.753], [6.541, 3.223, 18.842], [8.534, 3.229, 18.886], [9.048, 4.872, 17.902], [5.93, 4.854, 17.873], [6.541, 1.588, 21.752], [8.506, 1.589, 21.772], [9.044, 3.239, 20.813], [6.129, 3.243, 20.769], [6.47, 0.011, 18.904], [8.441, 0.003, 18.916], [9.057, 1.587, 17.899], [5.93, 1.606, 17.863], [6.543, 4.875, 21.757], [8.491, 4.878, 21.777], [9.121, 6.454, 20.77], [5.854, 6.452, 20.786]]}, "superlattice_after_relaxing": {"cell_A": [[10.428, 0.0, 0.0], [0.0, 6.456, 0.0], [0.0, 0.0, 22.722]], "symbols": ["Zn", "O", "Zn", "O", "Zn", "O", "Zn", "O", "Zn", "O", "Zn", "O", "Zn", "O", "Zn", "O", "Zn", "O", "Zn", "O", "Zn", "O", "Zn", "O", "Zn", "O", "Zn", "O", "Zn", "O", "Zn", "O", "Zn", "O", "Zn", "O", "Zn", "O", "Zn", "O", "Zn", "O", "Zn", "O", "Zn", "O", "Zn", "O", "Zn", "O", "Zn", "O", "Zn", "O", "Zn", "O", "Zn", "O", "Zn", "O", "Zn", "O", "Zn", "O", "Cd", "O", "Zn", "O", "Zn", "O", "Cd", "O", "Zn", "O", "Zn", "O", "Zn", "O", "Zn", "O", "Zn", "O", "Zn", "O", "Zn", "O", "Zn", "O", "Zn", "O", "Zn", "O", "Mg", "O", "Zn", "O", "Cd", "O", "Zn", "O", "Zn", "O", "Cd", "O", "Zn", "O", "Zn", "O", "Zn", "O", "Zn", "O", "Zn", "O", "Zn", "O", "Zn", "O", "Zn", "O", "Zn", "O", "Zn", "O", "Mg", "O", "Zn", "O"], "positions_A": [[1.296, 0.001, 1.894], [3.268, -0.001, 1.923], [3.894, 1.586, 0.959], [0.644, 1.597, 0.962], [1.289, 4.835, 4.652], [3.267, 4.828, 4.671], [3.906, 6.452, 3.77], [0.648, -0.004, 3.745], [1.292, 3.222, 7.417], [3.268, 3.223, 7.443], [3.902, 4.842, 6.532], [0.655, 4.844, 6.511], [1.286, 1.638, 10.222], [3.269, 1.629, 10.252], [3.901, 3.222, 9.295], [0.65, 3.225, 9.259], [1.29, 3.228, 1.849], [3.271, 3.227, 1.854], [3.898, 4.869, 0.962], [0.648, 4.861, 0.96], [1.288, 1.614, 4.652], [3.267, 1.619, 4.671], [3.898, 3.223, 3.722], [0.658, 3.225, 3.716], [1.287, -0.006, 7.452], [3.266, -0.005, 7.469], [3.902, 1.604, 6.531], [0.655, 1.601, 6.512], [1.285, 4.812, 10.221], [3.268, 4.818, 10.249], [3.889, 6.452, 9.338], [0.666, -0.003, 9.322], [6.49, -0.004, 1.848], [8.462, 0.003, 1.858], [9.102, 1.61, 0.915], [5.874, 1.612, 0.875], [6.507, 4.832, 4.653], [8.48, 4.836, 4.658], [9.103, 6.455, 3.72], [5.88, -0.003, 3.718], [6.507, 3.222, 7.461], [8.478, 3.224, 7.463], [9.108, 4.84, 6.529], [5.878, 4.84, 6.524], [6.505, 1.615, 10.276], [8.473, 1.613, 10.276], [9.111, 3.225, 9.332], [5.875, 3.224, 9.33], [6.493, 3.238, 1.822], [8.471, 3.235, 1.838], [9.109, 4.856, 0.908], [5.877, 4.85, 0.859], [6.507, 1.617, 4.651], [8.48, 1.617, 4.658], [9.108, 3.227, 3.707], [5.876, 3.225, 3.696], [6.505, -0.005, 7.476], [8.481, -0.004, 7.475], [9.108, 1.608, 6.528], [5.878, 1.606, 6.522], [6.505, 4.835, 10.273], [8.474, 4.837, 10.277], [9.116, 6.453, 9.344], [5.867, -0.003, 9.345], [1.227, 6.453, 13.092], [3.399, -0.003, 12.903], [3.952, 1.67, 12.094], [0.588, 1.759, 12.036], [1.233, 4.82, 16.019], [3.201, 4.735, 16.081], [3.93, 6.442, 14.982], [0.608, 6.458, 15.153], [1.298, 3.224, 13.112], [3.292, 3.227, 13.135], [3.949, 4.781, 12.09], [0.589, 4.691, 12.036], [1.243, 1.638, 16.018], [3.214, 1.71, 16.075], [3.877, 3.229, 15.028], [0.673, 3.227, 14.986], [6.557, 6.454, 13.104], [8.554, 0.001, 13.134], [9.061, 1.649, 12.157], [5.929, 1.627, 12.17], [6.534, 4.819, 15.999], [8.504, 4.823, 16.01], [9.056, 0.014, 15.063], [6.113, 0.016, 15.024], [6.492, 3.235, 13.171], [8.461, 3.229, 13.172], [9.063, 4.808, 12.158], [5.927, 4.833, 12.166], [6.542, 1.644, 16.003], [8.488, 1.649, 16.015], [9.125, 3.23, 15.026], [5.863, 3.221, 15.045], [1.252, 3.231, 18.951], [3.423, 3.229, 18.78], [3.945, 4.865, 17.884], [0.584, 4.956, 17.848], [1.231, 1.564, 21.811], [3.191, 1.473, 21.859], [3.956, 3.216, 20.861], [0.598, 3.233, 21.012], [1.304, 6.457, 18.863], [3.299, 6.457, 18.881], [3.945, 1.592, 17.887], [0.59, 1.505, 17.846], [1.24, 4.9, 21.81], [3.203, 4.973, 21.855], [3.882, 0.001, 20.775], [0.666, 6.458, 20.738], [6.544, 3.224, 18.849], [8.543, 3.232, 18.888], [9.057, 4.872, 17.902], [5.927, 4.852, 17.885], [6.546, 1.586, 21.738], [8.517, 1.592, 21.754], [9.048, 3.246, 20.81], [6.136, 3.249, 20.77], [6.473, 0.018, 18.889], [8.446, 0.007, 18.896], [9.065, 1.593, 17.899], [5.928, 1.616, 17.867], [6.551, 4.887, 21.74], [8.5, 4.889, 21.756], [9.12, 6.462, 20.746], [5.868, 6.454, 20.768]]}, "run_times": ["r²SCAN+rVV10 relaxation of a strained layer in VASP, 2 runs (4 to 32 atoms): 126 to 1,823 s each on 16 vCPUs (AMD EPYC, Intel Xeon).", "r²SCAN and HSE06 levels of a strained layer in VASP, 2 runs (4 to 32 atoms): 204 to 3,150 s each on 16 vCPUs (AMD EPYC).", "r²SCAN levels of a strained layer, without and with spin–orbit coupling, in VASP, 2 runs (4 to 32 atoms): 68 to 845 s each on 16 vCPUs (AMD EPYC, Intel Xeon).", "r²SCAN relaxation of the superlattice in VASP (128 atoms): 1,603 s on 60 vCPUs (Intel Xeon)."]}